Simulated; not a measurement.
{"formula": "FeIr3Al4", "space_group": "I4/mmm", "property": "relaxed structure and formation energy", "method": {"name": "r²SCAN", "program": "our DFT code", "known_error": "On alloys and other crystals with few anions or none in our tests, it missed measured formation enthalpies by 0.05 eV per atom and volumes by 1.5% on average. Its competing phases and elements may have used any of our builds. Put on one zero, their energies agreed within 0.13 meV per atom in nine of ten, but about one magnetic run in fifty ended in another state."}, "notes": ["A learned potential took the relaxation's first steps, and DFT finished it. No distortion of lower symmetry was looked for, except any that an order of spins or orbitals brings, so the crystal may be unstable against one.", "The values with spin–orbit coupling rest on a further run, with no atom moved. All the others leave it out. In our tests on six compounds, our DFT code and VASP differed by 0.01 eV per atom on average in the coupling's effect on the formation energy.", "The hull is built from a list of measured and predicted phases of these elements, in the same method. Most of those were relaxed by a learned potential and then loosely by DFT, which in a few left the potential's cell as it was.", "In our tests the cohesive energies of 22 transition metals missed by 0.4 eV per atom on average, and a compound carries its elements' errors in proportion.", "The states at the Fermi level are averaged over about 0.1 eV.", "A label such as Ir1 counts that element's sites, in the structure's order.", "The formation energy is relative to ferromagnetic bcc Fe, fcc Ir and fcc Al.", "r²SCAN puts the magnetic metals Cr, Fe and Co too low in energy beside many of their compounds, so one that has been made can seem unstable, most of all where that element is among its competing phases. In our tests, the formation energies of CoSb, Co₂P, Zr₂Co, HfCo₂, FeGe, FeSi and Cr₃Si lay about 0.1 to 0.2 eV per atom above measured ones, but those of Pt's alloys with Cr or Fe (CrPt₃, FePt, FePt₃ and Fe₃Pt) lay about as far below."], "caution": "Some of these results are doubtful; see the notes after them.", "values": {"formation_energy_eV_per_atom": -0.863, "energy_above_hull_meV_per_atom": 7, "cohesive_energy_eV_per_atom": 5.91, "band_gap_eV": 0.0, "states_at_fermi_level_per_eV_per_atom": 0.17, "unenhanced_sommerfeld_coefficient_mJ_per_K2_per_mol_of_atoms": 0.39, "density_g_per_cm3": 11.88, "volume_Å3_per_atom": 12.94, "magnetic_order": "none", "formation_energy_with_spin_orbit_eV_per_atom": -0.844, "band_gap_with_spin_orbit_eV": 0.0, "states_at_fermi_level_with_spin_orbit_per_eV_per_atom": 0.16, "dimensions_of_bonding": 3, "is_polar": false, "nearest_neighbours_Å": {"Fe–Al": 2.53, "Ir–Al": 2.53}, "neighbours": {"Fe": "8 Al at 2.53 Å and 6 Ir (2 at 2.94 and 4 at 2.96 Å)", "Ir1": "8 Al at 2.53 Å, 4 Fe at 2.96 Å and 2 Ir at 2.98 Å", "Ir2": "8 Al (4 at 2.58 and 4 at 2.61 Å), 1 Fe at 2.94 Å and 5 Ir (4 at 2.96 and 1 at 2.98 Å)", "Al": "2 Fe at 2.53 Å, 6 Ir (2 at 2.53, 2 at 2.58 and 2 at 2.61 Å) and 5 Al (1 at 2.85 and 4 at 2.96 Å)"}, "lowest_mixture_of_other_formulas": [{"formula": "FeIr5Al6", "space_group": "Cmmm", "share_of_atoms": 0.833, "formation_energy_eV_per_atom": -0.933, "structure_is_from": "Alexandria"}, {"formula": "Fe2Al", "space_group": "P-3m1", "share_of_atoms": 0.083, "formation_energy_eV_per_atom": -0.227, "structure_is_from": "Alexandria"}, {"formula": "IrAl2", "space_group": "Cmcm", "share_of_atoms": 0.083, "formation_energy_eV_per_atom": -0.881, "structure_is_by_analogy": true}], "energy_above_that_mixture_meV_per_atom": 7}, "structure": {"cell": {"a": 4.18, "c": 11.846}, "sites": [["Fe", "2a", 0, 0, 0], ["Ir", "2b", 0, 0, 0.5], ["Ir", "4e", 0, 0, 0.2483], ["Al", "8g", 0, 0.5, 0.1203]], "relaxed_in": "r²SCAN", "before_relaxation": {"source": "a guess, made by putting other elements into another crystal's structure, and relaxing or resizing it with learned potentials", "space_group": "I4/mmm", "cell": {"a": 4.186, "c": 11.863}, "sites": [["Fe", "2a", 0, 0, 0], ["Ir", "2b", 0, 0, 0.5], ["Ir", "4e", 0, 0, 0.2479], ["Al", "8g", 0, 0.5, 0.1207]]}}, "notes_on_the_results": {"notes": ["Learned potentials relaxed some other structures of this formula and put them higher, and DFT didn't calculate them, so one may still be lower. The nearest is in space group P4/mmm, and is estimated to lie about 10 meV per atom higher.", "The relaxed crystal is itself among the listed phases, one built by analogy with a form of RhIr₃Al₄.", "No lower state came from starting with parallel or opposed spins."]}, "run_times": {"relaxation_and_ground_state": ["The learned potential PET-OMat, first guess at the structure, which DFT may not use (8 atoms): 9 s on 4 vCPUs (AMD EPYC).", "Our DFT code, r²SCAN single point, 10 runs (8 atoms): from 7 s (100 k-points, spin-polarised) to 16 s (400 k-points, spin-polarised, light settings) on 4 vCPUs (AMD EPYC), summing to 1.9 min.", "Our DFT code, r²SCAN single point, 7 runs (16 atoms, spin-polarised): from 8 s (200 k-points, light settings) to 50 s (480 k-points) on 16 vCPUs (AMD EPYC), summing to 2.6 min.", "Our DFT code, r²SCAN relaxation (8 atoms, 400 k-points, 5 steps): 12 s on 4 vCPUs (AMD EPYC).", "Our DFT code, r²SCAN relaxation, 4 runs (spin-polarised, 7 steps): from 9 s (8 atoms, 288 k-points) to 38 s (16 atoms, 144 k-points) on 16 vCPUs (AMD EPYC), summing to 91 s.", "Our DFT code, r²SCAN single point (16 atoms, 196 k-points, spin-polarised, light settings): 27 s on 4 vCPUs (AMD EPYC).", "Our DFT code, r²SCAN single point with band energies (8 atoms, 512 k-points, bands at 187 k-points): 14 s on 4 vCPUs (AMD EPYC).", "Our DFT code, r²SCAN single point with density of states (8 atoms, 243 k-points, 1,944-point k-mesh for the density of states): 16 s on 4 vCPUs (AMD EPYC).", "Our DFT code, r²SCAN+SOC single point with density of states (8 atoms, 243 k-points, 1,944-point k-mesh for the density of states): 14 s on 16 vCPUs (AMD EPYC).", "Together these used 82 vCPU-minutes."]}}